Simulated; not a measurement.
{"material": "amorphous SiO₂/largely crystalline HfO₂ with an oxide layer of 75% V and 25% La", "family": "dipole layers between amorphous silica and largely crystalline hafnia", "design": {"dopant": "La", "codopant": "V", "share": 75}, "added_cations_1e14_per_cm2": {"La": 1.81, "V": 5.44}, "method": "Learned potentials made this structure. NEP89 quenched the two films, and PET-MAD relaxed them, and then, with every mass set to 25 u, melted the middle of the stack at 5000 K, held it at 3200 K for 4.5 ps, cooled it to 1400 K in 9 ps and then to 100 K, and relaxed it. r²SCAN at 500 eV (PAW, Γ point, dipole correction) then relaxed it for up to 12 steps, towards 0.12 eV/Å. Atoms tagged 0 stayed where the potentials put them, and those tagged 2 moved as one body. The undoped stacks' and crystalline oxides' values were calculated beforehand in the DFT code, with the same PAW files. A threshold shift is the vacuum step of a blank, which is the same stack with a layer of HfO₂, less this stack's.", "check_against_measurements": "This method missed its check: for six elements, differences between mean shifts were 0.32 V off, where 0.25 was allowed and predicting no change gives 0.44. That supports a large change's direction, and not its size. The other quantities are unchecked. No measured shift was compared for V.", "limits": "There is no silicon channel, gate metal or fixed charge, and the layer was put at the interface by hand. The potentials have no explicit long-range electrostatics. PET-MAD's energies favour large dipoles more than r²SCAN's do, so it probably exaggerates differences between layers. The slab's free faces can set its gap. The melt's height is fixed by an assumed volume for each oxide, which the added thickness mostly repeats.", "note": "This is one small glass. Its step scatters from glass to glass by 0.6 to 1.2 V, depending on the layer, so only the mean of many is a prediction. A state's shares are as the DFT code divides it among the atoms, and another division would give other shares.", "zero_of_the_shifts": "The blank only adds HfO₂ to HfO₂, which should shift nothing, yet its vacuum step lies 0.26 ± 0.05 V from that of the stack with no layer, for an unknown cause. So the zero of these shifts is unsure by about that much, and those from the blank were mostly more negative than the measured ones.", "threshold_shift_of_all_cells_V": {"mean": -0.343, "standard_error": 0.073, "cells": 127, "mean_from_the_stack_with_no_layer": -0.077}, "r2SCAN": {"vacuum_step_hafnia_less_silica_eV": -0.616, "slab_gap_eV": 1.686, "highest_filled_state_shares": {"Si": 0.0, "O": 0.96, "Hf": 0.04, "V": 0.0, "La": 0.0}, "lowest_empty_state_shares": {"Si": 0.0, "O": 0.24, "Hf": 0.02, "V": 0.74, "La": 0.01}, "threshold_shift_V": -0.893, "largest_force_left_eV_per_angstrom": 0.093, "dopants": {"La": {"effective_coordination_number": 5.48, "oxygen_bond_angstrom": 2.435, "share_of_its_oxygens_on_Si": 0.36, "share_of_its_oxygens_on_Hf": 0.27}, "V": {"effective_coordination_number": 3.81, "oxygen_bond_angstrom": 1.721, "share_of_its_oxygens_on_Si": 0.22, "share_of_its_oxygens_on_Hf": 0.39}}, "Si_O_Si_bridges": 43, "oxygens_on_one_Si": 10, "O_O_bonds": 0}, "structure_from_the_learned_potentials": {"cell_angstrom": [10.5, 10.5, 30.0], "elements": "Si O O O O O O Si O Si O O Si O Si Si O O O O O O O Si O Si Si Si O Si O O Si O Si O O O Si Si O O O O O O Si Si O O O O O O Si Si O O O O O Si Si O O O O Si O Si O Si O Hf Hf O Hf Hf Hf O O Hf Hf O O Hf Hf O Hf O O O O O O O Hf O Hf Hf O O O Hf O O O O O O Hf O O Hf O O O Hf O O O Hf O O O Hf O Hf O O O O O O O Hf Hf O Hf Hf O O O O O V O V O O O O O La V O La O V O O O V V O O O O O O", "tags": "00010101010100010110011010101001110000010110100111100011001011001011111012222121222122121121212221111221221122111111122222211221112121211221211111111111111111111111111111", "positions_angstrom": [[4.192, 7.309, 6.316], [10.113, 2.678, 6.992], [5.676, 0.878, 5.194], [4.464, 4.249, 12.131], [7.445, 2.252, 6.7], [1.038, 0.657, 13.018], [2.158, 2.069, 6.471], [4.391, 9.769, 11.056], [2.629, 6.923, 6.089], [1.85, 1.983, 12.643], [1.363, 6.406, 8.417], [2.608, 5.111, 10.44], [7.486, 5.762, 8.651], [6.693, 7.176, 8.538], [5.198, 10.013, 6.013], [8.66, 0.271, 9.851], [8.448, 8.192, 6.45], [7.63, 5.253, 10.19], [8.618, 6.749, 12.161], [10.499, 6.681, 6.049], [5.989, 3.708, 5.326], [4.307, 3.231, 9.759], [0.824, 8.299, 10.106], [3.377, 1.341, 7.266], [4.831, 6.586, 15.209], [1.363, 6.176, 6.789], [7.382, 9.792, 15.06], [5.959, 2.256, 6.077], [5.344, 10.036, 12.357], [1.162, 3.162, 7.152], [6.44, 9.789, 7.035], [0.618, 5.918, 12.432], [1.448, 4.942, 9.34], [10.167, 0.07, 10.507], [8.837, 1.728, 7.297], [5.156, 6.067, 5.957], [8.263, 9.516, 8.853], [6.666, 4.734, 7.697], [5.213, 7.354, 9.154], [0.16, 4.486, 11.822], [4.788, 8.552, 5.41], [6.156, 2.178, 12.455], [4.944, 5.898, 9.911], [4.737, 2.256, 7.177], [7.602, 0.406, 11.083], [1.644, 3.34, 8.708], [6.424, 5.077, 6.103], [6.592, 0.606, 12.353], [7.383, 0.185, 13.716], [3.035, 2.28, 13.751], [9.111, 4.198, 12.201], [8.926, 6.031, 7.967], [8.643, 1.626, 8.905], [3.774, 10.405, 6.683], [5.696, 3.641, 13.049], [7.975, 5.287, 11.776], [4.245, 7.67, 7.914], [7.83, 5.786, 5.602], [5.009, 8.508, 10.252], [1.404, 4.589, 6.466], [2.592, 8.185, 14.47], [10.064, 7.07, 12.881], [8.938, 6.659, 6.457], [8.978, 0.225, 6.685], [6.55, 10.409, 16.338], [2.813, 1.052, 8.764], [0.116, 4.69, 10.215], [3.587, 1.786, 9.998], [2.539, 1.903, 11.198], [4.152, 4.637, 10.577], [2.777, 9.612, 11.309], [8.029, 9.513, 7.242], [8.873, 9.982, 15.713], [9.477, 1.558, 24.379], [4.229, 9.391, 23.278], [0.73, 7.952, 24.802], [5.978, 1.556, 24.38], [8.317, 0.445, 17.621], [9.477, 6.807, 24.378], [2.71, 7.777, 20.453], [2.479, 8.274, 22.986], [7.727, 9.394, 23.281], [2.478, 6.804, 24.375], [4.171, 4.878, 21.038], [0.724, 5.511, 24.745], [0.728, 4.14, 23.276], [9.54, 5.195, 20.621], [7.723, 5.514, 24.751], [2.305, 10.354, 20.563], [0.517, 8.424, 16.82], [7.729, 2.706, 24.805], [5.73, 9.778, 18.76], [5.978, 3.026, 22.99], [9.426, 3.596, 19.254], [7.729, 7.955, 24.806], [4.227, 7.952, 24.804], [7.726, 4.144, 23.279], [2.073, 6.143, 16.124], [7.355, 2.846, 19.494], [6.155, 0.06, 20.608], [7.716, 9.368, 21.215], [2.478, 3.024, 22.984], [4.226, 2.703, 24.804], [4.62, 10.386, 17.227], [7.723, 0.264, 24.754], [9.466, 0.305, 22.794], [3.804, 8.451, 16.907], [1.055, 3.9, 16.904], [0.73, 2.702, 24.803], [2.473, 0.3, 22.793], [0.591, 2.68, 18.588], [7.252, 2.338, 17.401], [0.287, 6.795, 20.559], [4.076, 8.115, 19.137], [9.996, 1.381, 17.521], [7.957, 0.882, 19.515], [2.027, 4.244, 19.094], [0.728, 9.39, 23.277], [9.476, 8.278, 22.99], [5.973, 0.303, 22.794], [0.724, 0.261, 24.746], [4.228, 4.141, 23.277], [2.474, 5.55, 22.792], [9.107, 9.014, 18.716], [10.018, 7.016, 14.474], [5.978, 6.804, 24.378], [5.972, 5.553, 22.792], [6.014, 5.533, 20.58], [0.605, 9.455, 21.117], [0.8, 4.38, 21.229], [4.228, 0.261, 24.749], [8.179, 6.688, 20.472], [5.979, 8.277, 22.99], [3.16, 10.05, 18.716], [9.465, 5.554, 22.793], [5.854, 3.635, 16.666], [9.379, 8.343, 20.672], [9.477, 3.028, 22.99], [2.478, 1.555, 24.377], [2.3, 5.756, 20.628], [4.227, 5.51, 24.748], [7.13, 5.155, 16.005], [7.656, 4.187, 21.104], [8.511, 7.268, 16.516], [6.893, 8.262, 14.817], [0.936, 9.456, 11.139], [6.205, 4.396, 18.755], [3.293, 7.326, 15.655], [4.0, 0.029, 15.125], [0.961, 3.335, 12.583], [4.42, 1.886, 16.79], [3.17, 6.292, 18.531], [3.926, 4.321, 16.945], [0.601, 9.717, 14.807], [9.716, 7.75, 17.594], [4.721, 0.668, 10.285], [9.814, 5.251, 15.899], [5.548, 7.303, 20.096], [6.524, 6.864, 15.923], [5.497, 3.446, 14.655], [10.197, 6.164, 18.048], [4.279, 9.794, 21.095], [3.327, 1.536, 15.316], [2.516, 4.966, 17.53], [1.534, 1.499, 19.839], [6.058, 7.301, 17.372], [1.845, 1.153, 15.91], [6.78, 4.844, 12.759], [5.805, 1.964, 20.328], [0.128, 8.591, 12.56]]}, "structure_after_r2SCAN": {"cell_angstrom": [10.5, 10.5, 30.0], "elements": "Si O O O O O O Si O Si O O Si O Si Si O O O O O O O Si O Si Si Si O Si O O Si O Si O O O Si Si O O O O O O Si Si O O O O O O Si Si O O O O O Si Si O O O O Si O Si O Si O Hf Hf O Hf Hf Hf O O Hf Hf O O Hf Hf O Hf O O O O O O O Hf O Hf Hf O O O Hf O O O O O O Hf O O Hf O O O Hf O O O Hf O O O Hf O Hf O O O O O O O Hf Hf O Hf Hf O O O O O V O V O O O O O La V O La O V O O O V V O O O O O O", "tags": "00010101010100010110011010101001110000010110100111100011001011001011111012222121222122121121212221111221221122111111122222211221112121211221211111111111111111111111111111", "positions_angstrom": [[4.192, 7.309, 6.316], [10.113, 2.678, 6.992], [5.676, 0.878, 5.194], [4.453, 4.327, 12.089], [7.445, 2.252, 6.7], [1.102, 0.732, 12.899], [2.158, 2.069, 6.471], [4.457, 9.828, 11.001], [2.629, 6.923, 6.089], [1.883, 2.08, 12.558], [1.363, 6.406, 8.417], [2.59, 5.111, 10.418], [7.486, 5.762, 8.651], [6.693, 7.176, 8.538], [5.198, 10.013, 6.013], [8.672, 0.28, 9.845], [8.448, 8.192, 6.45], [7.621, 5.275, 10.186], [8.631, 6.844, 12.104], [10.499, 6.681, 6.049], [5.989, 3.708, 5.326], [4.339, 3.275, 9.695], [0.952, 8.418, 9.954], [3.377, 1.341, 7.266], [4.812, 6.814, 15.212], [1.363, 6.176, 6.789], [7.337, 10.074, 15.102], [5.959, 2.256, 6.077], [5.37, 10.156, 12.315], [1.162, 3.162, 7.152], [6.44, 9.789, 7.035], [0.611, 5.979, 12.374], [1.433, 4.944, 9.323], [10.194, 0.11, 10.457], [8.837, 1.728, 7.297], [5.156, 6.067, 5.957], [8.263, 9.516, 8.853], [6.666, 4.734, 7.697], [5.213, 7.354, 9.154], [0.125, 4.554, 11.77], [4.788, 8.552, 5.41], [6.159, 2.314, 12.379], [4.929, 5.917, 9.891], [4.737, 2.256, 7.177], [7.644, 0.457, 11.094], [1.644, 3.34, 8.708], [6.424, 5.077, 6.103], [6.604, 0.741, 12.326], [7.361, 0.424, 13.729], [3.002, 2.5, 13.683], [9.09, 4.29, 12.197], [8.926, 6.031, 7.967], [8.643, 1.626, 8.905], [3.774, 10.405, 6.683], [5.686, 3.761, 13.009], [7.964, 5.383, 11.765], [4.245, 7.67, 7.914], [7.83, 5.786, 5.602], [5.06, 8.529, 10.245], [1.404, 4.589, 6.466], [2.612, 8.419, 14.352], [10.086, 7.159, 12.812], [8.938, 6.659, 6.457], [8.978, 0.225, 6.685], [6.475, 10.701, 16.347], [2.813, 1.052, 8.764], [0.075, 4.74, 10.162], [3.657, 1.816, 9.946], [2.655, 1.969, 11.167], [4.138, 4.659, 10.54], [2.844, 9.69, 11.249], [8.029, 9.513, 7.242], [8.833, 10.267, 15.74], [9.159, 1.926, 24.303], [3.911, 9.759, 23.202], [0.412, 8.32, 24.726], [5.66, 1.924, 24.303], [8.26, 0.808, 17.606], [9.159, 7.175, 24.302], [2.35, 8.218, 20.283], [2.161, 8.643, 22.909], [7.409, 9.762, 23.205], [2.16, 7.172, 24.299], [3.846, 5.204, 20.992], [0.407, 5.88, 24.668], [0.41, 4.509, 23.2], [9.22, 5.574, 20.596], [7.405, 5.882, 24.675], [2.038, 10.606, 20.464], [0.534, 8.803, 16.772], [7.411, 3.074, 24.729], [5.506, 10.037, 18.755], [5.66, 3.395, 22.913], [9.146, 4.027, 19.177], [7.411, 8.324, 24.729], [3.909, 8.321, 24.728], [7.408, 4.512, 23.203], [2.03, 6.452, 16.066], [7.128, 3.182, 19.423], [5.879, 0.415, 20.548], [7.426, 9.715, 21.139], [2.16, 3.392, 22.908], [3.908, 3.071, 24.727], [4.49, 10.673, 17.184], [7.405, 0.633, 24.677], [9.148, 0.673, 22.718], [3.741, 8.716, 16.846], [0.914, 4.221, 16.922], [0.412, 3.071, 24.727], [2.155, 0.668, 22.717], [0.404, 3.124, 18.707], [7.098, 2.661, 17.344], [0.012, 7.151, 20.607], [3.854, 8.464, 19.077], [9.862, 1.846, 17.544], [7.745, 1.222, 19.468], [1.865, 4.617, 19.088], [0.41, 9.759, 23.201], [9.159, 8.647, 22.914], [5.655, 0.672, 22.717], [0.407, 0.63, 24.67], [3.91, 4.51, 23.2], [2.156, 5.918, 22.716], [9.029, 9.372, 18.619], [10.023, 7.184, 14.403], [5.66, 7.172, 24.302], [5.654, 5.921, 22.716], [5.666, 5.824, 20.503], [0.287, 9.827, 21.053], [0.503, 4.701, 21.114], [3.91, 0.63, 24.673], [7.925, 7.062, 20.27], [5.661, 8.645, 22.914], [2.967, 10.392, 18.589], [9.148, 5.922, 22.716], [5.713, 3.933, 16.616], [9.09, 8.713, 20.599], [9.16, 3.396, 22.914], [2.16, 1.923, 24.3], [1.979, 6.161, 20.576], [3.91, 5.879, 24.672], [7.062, 5.421, 16.0], [7.35, 4.547, 21.039], [8.52, 7.536, 16.453], [6.855, 8.548, 14.826], [1.011, 9.528, 11.039], [5.957, 4.708, 18.666], [3.263, 7.588, 15.587], [3.903, 0.28, 15.09], [0.927, 3.367, 12.443], [4.262, 2.168, 16.735], [3.039, 6.608, 18.493], [3.762, 4.596, 16.906], [0.538, 9.869, 14.674], [9.716, 8.12, 17.513], [4.805, 0.698, 10.173], [9.646, 5.482, 15.945], [5.233, 7.622, 20.136], [6.478, 7.148, 15.909], [5.456, 3.616, 14.604], [10.266, 6.582, 18.001], [4.0, 10.132, 21.018], [3.2, 1.781, 15.268], [2.38, 5.287, 17.498], [1.314, 1.805, 19.813], [6.056, 7.615, 17.358], [1.69, 1.386, 15.774], [6.761, 4.978, 12.744], [5.558, 2.315, 20.226], [0.182, 8.65, 12.419]]}, "run_times": ["melt and quench of 2 cells with the learned potential PET-MAD, 64 runs (170 atoms): 3,049 to 9,246 s each on 4 vCPUs (AMD EPYC).", "r²SCAN relaxation, 128 runs (170 atoms): 120 to 1,245 s each on 16 vCPUs (AMD EPYC, Intel Xeon).", "HSE06 single point, 4 runs (170 atoms): 857 to 1,393 s each on 16 vCPUs (AMD EPYC, Intel Xeon)."]}